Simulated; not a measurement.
{"formula": "NbRh2Au", "space_group": "Pmmn", "property": "optical response and colour of a metal", "method": {"name": "r²SCAN", "program": "dft", "known_error": "In our tests on 21 metals, its reflectance near 633 nm missed the measured one by 4 percentage points in the median, but by 19 to 28 in copper, TiN and AuAl₂, and in an earlier test by 38 in VN."}, "notes": ["The spectrum is that of independent particles, without local fields or spin–orbit coupling. The free electrons' damping isn't calculated, but taken as 0.1 eV. The transitions between bands are smeared by 0.1 eV, and their lifetimes, which would smooth peaks and dips, are left out.", "A reflectance is a flat surface's at normal incidence, and the colour is that of its mirror reflection in daylight. They and ε are means over polarisations. The film is free-standing and has that mean ε, and the sunlight is AM1.5G. The sphere is far smaller than the wavelength, and a value for a range is a mean over photon energy. The dip is the lowest clear local minimum from 390 to 750 nm, and its place is only rough.", "r²SCAN puts the filled d bands of Au too high, so any transitions from them begin too low, in a true metal by some tenths of an eV.", "The lowest plasmon is taken as the first energy at which ε₁ rises through zero with an ε₂ under 2, or under 5 if that zero is sharp. The strongest peak of energy loss can lie far higher. Over 8 eV ε₁ often grazes zero, so the plasmon can be many eV wide, and another zero could have counted. Its energy hasn't been tested against measurement."], "structure": {"origin_choice": 2, "cell": {"a": 4.473, "b": 5.75, "c": 4.779}, "sites": [["Nb", "2a", 0.25, 0.25, 0.191], ["Rh", "4e", 0.25, 0.0037, 0.6773], ["Au", "2b", 0.25, 0.75, 0.1766]], "relaxed_in": "r²SCAN", "starting_structure": "a calculated one from the Alexandria database"}, "values": {"unscreened_plasma_energy_of_free_electrons_eV": 3.73, "least_unscreened_plasma_energy_over_polarisations_eV": 3.06, "polarisation_of_plasmon_and_onset": "along a", "lowest_plasmon_eV": 12.73, "interband_onset_eV": null, "reflectance_percent": {"450 nm": 59, "550 nm": 57, "633 nm": 58, "650 nm": 58}, "permittivity_at_633_nm": {"ε1": 7.6, "ε2": 32}, "dip_in_reflectance": {"wavelength_nm": 540, "reflectance_percent": 57}, "interband_ε2": {"0.5 eV": 51, "0.75 eV": 59, "1 eV": 46, "1.25 eV": 37, "1.5 eV": 34, "2 eV": 32, "3 eV": 30, "5 eV": 8.7}, "colour_CIELAB": {"L*": 81, "a*": 1, "b*": -1, "C*": 1}, "sunlight_absorbed_by_an_opaque_piece_percent": 39, "daylight_through_a_10_nm_film_percent": 14, "width_of_hyperbolic_range_eV": 0.0, "absorption_of_a_small_sphere_in_water_um2_per_um3": {"400 to 700 nm": 8.0, "700 to 1350 nm": 3.5}, "mean_interband_ε2_from_800_to_2500_nm": 46}, "ground_state": {"method": "r²SCAN", "program": "dft", "energy_above_hull_meV_per_atom": 28, "magnetic_order": "none"}, "notes_on_the_results": {"notes": ["The free electrons' plasma energy is 3.73 eV (4.2 along a, 3.8 along b and 3.1 along c). The plasmon is given for light polarised along a, where the crystal conducts best. That polarisation's ε₁ first rises through zero at 0.52 eV, but with an ε₂ of 67 that is too damped to count as a plasmon. The lowest zero that is sharp, or has little loss, is the plasmon at 12.73 eV.", "For light polarised along a, the ε₂ of the transitions between bands is already over 1 at 0.3 eV, the lowest energy that is looked at, so no onset is given. A clear window, in which it stays under 1 just above the plasmon, is looked for only where the plasmon lies under 5 eV.", "At 633 nm, depending on the polarisation, it reflects 60% along a, 55% along b and 60% along c, a contrast of 4 points by the unrounded values.", "The absorption of a small sphere of it in water has no strong, clear peak between 0.5 and 5 eV, but rises to 52 μm² per μm³ by 5 eV. The sphere's plasmon needs ε₁ near −3.5 and a small ε₂.", "From 0.42 eV to 1.70 eV, ε₁ is negative for one polarisation and positive for another, and that is the widest of several such stretches. But to count as hyperbolic it has to be larger in size than ε₂ in both, and no such range is 0.05 eV wide. Within that stretch it comes nearest at 0.54 eV, where ε is 5.2 + 67i along a, −25 + 58i along b and 24 + 54i along c."]}, "run_times": {"this_property": ["r²SCAN single point with independent-particle optics (8 atoms, 490 k-points, 245-point k-mesh for the optics, 136 bands, k·p interpolation between the k-points): 80 s on 4 vCPUs (AMD EPYC)."]}}